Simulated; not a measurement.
{"formula": "Y3Sc2", "space_group": "R-3m", "property": "Bader charges", "method": {"name": "r²SCAN, with Bader's analysis of the density", "program": "our DFT code", "known_error": "In our tests on over 100 crystals, our DFT code's and VASP's mean charges of an element differed by 0.01 e in the median, and by about 0.3 e at most, in perchlorates, where our DFT code's match a calculation with all the electrons."}, "notes": ["Sites are numbered by element in the order of the structure's list, and are given only where an element's atoms differ by 0.05 e or more.", "A Bader charge is not an oxidation state: in a salt it's usually smaller, and in an alloy it also counts how the atoms share the space.", "Our own script averages the atoms' charges, and gives any maximum of the density on a bond between two like atoms of a non-metal or metalloid to those atoms.", "Electrons between the atoms, as in an electride, count as an atom's unless the density has a maximum there.", "The remaining notes are on the crystal's structure and ground state.", "A non-collinear magnetic order, of which none was calculated, may be lower.", "r²SCAN can give a metal moments that are too large, or that the real one lacks, and can choose the wrong order."], "caution": "The crystal's structure or ground state is in some doubt; see the notes after the results.", "values": {"mean_charges_e": {"Y": 0.18, "Sc": -0.06}, "charges_of_unlike_sites_e": {"Y1": 0.25, "Y2": 0.14}, "mean_basin_volumes_Å3": {"Y": 30.0, "Sc": 28.6}, "electrons_outside_the_atoms_per_formula_unit": 0.41}, "structure": {"cell": {"a": 3.502, "c": 42.703}, "sites": [["Y", "3a", 0, 0, 0], ["Y", "6c", 0, 0, 0.2021], ["Sc", "6c", 0, 0, 0.3991]], "relaxed_in": "r²SCAN", "starting_structure": "a calculated one from the Alexandria database"}, "ground_state": {"method": "r²SCAN", "program": "our DFT code", "energy_above_hull_meV_per_atom": 88, "magnetic_order": "antiferromagnetic"}, "notes_on_the_results": {"notes": ["The density has maxima away from the nuclei, whose 0.41 electrons per formula unit belong to no atom.", "The basins leave out 3% of the cell, where the density is under 0.001 electrons per bohr³ or belongs to no atom.", "The remaining notes are on the crystal's structure and ground state.", "Another structure of this formula, one from Alexandria in space group C2/c, lies 49 meV per atom below the crystal."]}, "run_times": {"this_property": ["Our DFT code, r²SCAN single point with Bader charges (10 atoms, 400 k-points, spin-polarised): 32 s on 16 vCPUs (AMD EPYC)."]}}